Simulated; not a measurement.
{"formula": "La4Bi2AsP", "space_group": "P2/m", "property": "optical response and colour of a metal", "method": {"name": "r²SCAN+rVV10", "program": "dft", "known_error": "In our tests on 21 metals, its reflectance near 633 nm missed the measured one by 4 percentage points in the median, but by 19 to 28 in copper, TiN and AuAl₂, and in an earlier test by 38 in VN."}, "notes": ["The spectrum is that of independent particles, without local fields or spin–orbit coupling. The free electrons' damping isn't calculated, but taken as 0.1 eV. The transitions between bands are smeared by 0.1 eV, and their lifetimes, which would smooth peaks and dips, are left out.", "A reflectance is a flat surface's at normal incidence, and the colour is that of its mirror reflection in daylight. They and ε are means over polarisations. The film is free-standing and has that mean ε, and the sunlight is AM1.5G. The sphere is far smaller than the wavelength, and a value for a range is a mean over photon energy. The dip is the lowest clear local minimum from 390 to 750 nm, and its place is only rough.", "r²SCAN+rVV10 misplaces the f levels of La, so the transitions from or to them are unreliable."], "caution": "Some of these results are doubtful; see the notes after them.", "structure": {"cell": {"a": 7.76, "b": 4.477, "c": 7.85, "beta": 109.23}, "sites": [["La", "2m", 0.2456, 0, 0.7292], ["La", "2n", 0.2601, 0.5, 0.2725], ["Bi", "1a", 0, 0, 0], ["Bi", "1e", 0.5, 0.5, 0], ["As", "1f", 0, 0.5, 0.5], ["P", "1g", 0.5, 0, 0.5]], "relaxed_in": "r²SCAN+rVV10", "starting_structure": "a calculated one from the Alexandria database"}, "values": {"unscreened_plasma_energy_of_free_electrons_eV": null, "polarisation_of_plasmon_and_onset": "none, as they are those of the mean ε", "lowest_plasmon_eV": null, "interband_onset_eV": null, "reflectance_percent": {"450 nm": 38, "550 nm": 33, "633 nm": 31, "650 nm": 32}, "permittivity_at_633_nm": {"ε1": 7.6, "ε2": 7.4}, "dip_in_reflectance": {"wavelength_nm": 610, "reflectance_percent": 31}, "interband_ε2": {"0.5 eV": 8.6, "0.75 eV": 12, "1 eV": 12, "1.25 eV": 11, "1.5 eV": 11, "2 eV": 7.1, "3 eV": 11, "5 eV": 8.7}, "colour_CIELAB": {"L*": 65, "a*": -3, "b*": -6, "C*": 7}, "sunlight_absorbed_by_an_opaque_piece_percent": 63, "daylight_through_a_10_nm_film_percent": 45, "width_of_hyperbolic_range_eV": 0.0, "absorption_of_a_small_sphere_in_water_um2_per_um3": {"400 to 700 nm": 10, "700 to 1350 nm": 5.6}, "mean_interband_ε2_from_800_to_2500_nm": 11}, "ground_state": {"method": "r²SCAN+rVV10", "program": "dft", "energy_above_hull_meV_per_atom": 33, "magnetic_order": "none"}, "notes_on_the_results": {"notes": ["In this method it is a semimetal, whose few free carriers depend on how the Fermi level is smeared. Their plasma energy comes out about 1.3 eV (1.3 at 3° from a, 1.3 along b and 1.2 nearly perpendicular to the ab plane), which is too rough to count as a value, and the plasmon gets none either.", "Up to 8 eV, the mean ε₂ of the transitions between bands has local peaks of 12 at 0.9 eV, 11 at 2.7 eV and 12 at 4.0 eV. It is already over 1 at 0.3 eV, the lowest energy that is looked at, so no onset is given.", "At 633 nm, by axis, ε is 7.1 + 5.5i along a, 7.1 + 5.5i along b and 8.4 + 11i perpendicular to the ab plane. Depending on the polarisation, the reflectance runs from 28 to 38%, a contrast of 11 points by the unrounded values.", "Between 0.5 and 5 eV, a small sphere of it in water absorbs with its most prominent peak at 1.84 eV, where its cross-section for each volume is 8.8 μm² per μm³ and ε is 6.2 + 6.9i for the polarisation that absorbs most. By 5 eV that cross-section has risen further, to 48. The sphere's plasmon needs ε₁ near −3.5 and a small ε₂.", "From 4.44 eV to 4.54 eV, ε₁ is negative for one polarisation and positive for another. But to count as hyperbolic it has to be larger in size than ε₂ in both, and no such range is 0.05 eV wide. Within that stretch it comes nearest at 4.48 eV, where ε is −0.11 + 9.8i along b and 1.6 + 9.9i perpendicular to the ab plane.", "The remaining notes are on the crystal's structure and ground state.", "Spin–orbit coupling takes the ground state's density of states at the Fermi level from 0.09 to 0.15 per eV per atom."]}, "run_times": {"this_property": ["r²SCAN+rVV10 single point with independent-particle optics (8 atoms, 240 k-points, 120-point k-mesh for the optics, 167 bands, k·p interpolation between the k-points): 60 s on 16 vCPUs (AMD EPYC)."]}}